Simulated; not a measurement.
{"formula": "NiGeS", "space_group": "Pca2_1", "property": "dielectric response", "method": {"name": "r²SCAN perturbation theory, at 0 K", "program": "dft"}, "notes": ["The indices and the reflectance, at normal incidence, hold well below the gap and above the vibrations, and the polarisability is by Clausius and Mossotti's relation. A single permittivity is a mean over directions, and the single index and the reflectance follow from the mean electronic permittivity. The principal indices are listed lowest first, and the birefringence is their spread.", "Tensors have x along a and y in the plane of a and b, and a Born tensor is that of the atom at its site's listed position, with a row for each direction of the field.", "The listed frequencies are harmonic, at Γ and transverse, with each degenerate set given once. Stability away from Γ wasn't calculated.", "The static permittivity is for a cell that keeps its shape, so it leaves out any part from a piezoelectric strain."], "caution": "Some of these results are doubtful; see the notes after them.", "values": {"static_permittivity": 33.5, "electronic_permittivity": 25.4, "ionic_permittivity": 8.05, "refractive_index": 5.04, "principal_refractive_indices": [4.962, 5.071, 5.09], "birefringence": 0.128, "reflectance_below_the_gap": 0.447, "electronic_polarisability_Å3_per_formula_unit": 9.44, "static_permittivity_tensor": [[34.3, 0, 0], [0, 29.5, 0], [0, 0, 36.6]], "electronic_permittivity_tensor": [[25.9, 0, 0], [0, 24.6, 0], [0, 0, 25.7]], "born_charges_e": [{"site": "Ni", "mean": -2.55, "tensor": [[-2.55, -0.02, 0.59], [-0.55, -2.55, 0.23], [0.39, 0.64, -2.57]]}, {"site": "Ge", "mean": 3.61, "tensor": [[3.67, 0.17, 0.37], [-0.15, 3.3, -0.24], [0.38, 0.11, 3.86]]}, {"site": "S", "mean": -1.06, "tensor": [[-1.12, -0.3, 0.22], [-0.13, -0.75, -0.22], [0.18, 0.22, -1.3]]}], "infrared_active_frequencies_cm-1": [126, 130, 136, 179, 188, 193, 194, 206, 222, 226, 236, 240, 247, 254, 258, 306, 318, 319, 324, 335, 336, 341, 368, 380], "permittivity_that_each_adds": [0.1, 0.32, 0.05, 0.32, 0.03, 2.49, 0.07, 2.2, 0.36, 0.0, 0.29, 0.13, 0.02, 0.12, 1.22, 0.01, 0.1, 0.02, 0.09, 0.0, 0.0, 0.03, 0.03, 0.04], "other_optical_frequencies_cm-1": [129, 145, 153, 228, 234, 259, 313, 341, 375], "highest_polar_longitudinal_frequency_cm-1": 381}, "structure": {"cell": {"a": 5.618, "b": 5.65, "c": 5.594}, "sites": [["Ni", "4a", 0.0058, 0.2372, 0], ["Ge", "4a", 0.1181, 0.628, 0.1143], ["S", "4a", 0.12, 0.1309, 0.3779]], "relaxed_in": "r²SCAN", "starting_structure": "a calculated one, made by putting other elements into a structure from the Materials Project or the Crystallography Open Database and relaxing it with the learned potential PET-OMat"}, "ground_state": {"method": "r²SCAN", "program": "dft", "energy_above_hull_meV_per_atom": 11, "magnetic_order": "none"}, "notes_on_the_results": {"notes": ["The k-mesh may be coarse for the vibrations. It wasn't refined further, since a small error in their forces would change the static permittivity by under 4%.", "The least direct gap is only 0.30 eV in r²SCAN, whose gaps are usually too narrow, so the electronic permittivity and the figures that grow with it may be too large. In our tests r²SCAN's ε∞ was 7% above measurement in GaAs, but 29% in Cu₂O, whose band edge has d states.", "Of the 8.05 that the ions add to the mean permittivity, 2.49 comes from the vibration at 193 cm⁻¹ (kinetic energy 53% Ge, 26% S and 21% Ni), 2.20 from that at 206 cm⁻¹ (52% Ge, 26% S and 22% Ni) and 1.22 from that at 258 cm⁻¹ (52% Ge, 32% Ni and 17% S). The lowest vibration that adds 0.1 or more is at 126 cm⁻¹ (71% Ge and 21% Ni), and adds 0.10. The polar vibrations' mean frequency, weighted by what each adds and taken over inverse squares, is 202 cm⁻¹.", "The lowest optical vibration's kinetic energy is 71% Ge and 21% Ni, and the highest one's 92% S.", "With so narrow a gap the electronic permittivity can be far off.", "The remaining notes are on the crystal's structure and ground state.", "The crystal lies 11 meV per atom above another structure of this formula, one from our own calculations in space group Pmn2_1.", "In r²SCAN, a gap as narrow as this crystal's is often half the real one, or less."], "on_the_method": {"known_error": "In our tests against measurements, in r²SCAN, electronic permittivities over 5, in transition metals' compounds, were typically 16% too high (12 crystals), and static ones from 20 to 40 were 16% off (20, mostly measured at room temperature)."}}, "run_times": {"this_property": ["r²SCAN DFPT Γ-point phonons, permittivity and Born charges with their ground state (12 atoms, 240 k-points, further k-points of its own for the field's response): 5.0 min on 16 vCPUs (Intel Xeon)."]}}